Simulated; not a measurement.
{"formula": "Fr3KCd2F9", "space_group": "P-3m1", "property": "orbital make-up of the electronic states", "method": {"name": "r²SCAN, with Löwdin's projections of the states", "program": "our DFT code", "known_error": "In our tests on 61 crystals, our DFT code and VASP agreed within 0.05 eV on a centre and 1 point on a share nine times in ten, but another choice of orbitals often changes a share by 10 to 60% of itself, and typically moves a centre by 0.1 eV, or by 0.3 for an early metal's d and 0.7 for a metal's p."}, "notes": ["Our DFT code projects the states on free atoms' orbitals, made orthogonal by Löwdin's method, and our own script averages over energy, so counts and shares are approximate.", "A shell's centre is the mean energy of the middle 80% of its filled states, over all its element's atoms, and its marks are the means around their 10% and 90% points. Its count includes its share of the bonds, so a formally empty shell has one too.", "What a shell has below the lowest energy that is counted, as in the 2s bands of N, O and F, is left out, so its count can be short.", "In our tests against measurement (in arXiv:1505.05245 and arXiv:2007.11150), r²SCAN put the d states of Zn and Cd 1.6 to 3.2 eV too high.", "Energies are from the Fermi level, and states are counted down to −12 eV, or −17 for K 3p and Cd 4d. A shell may have gaps between its marks, so its centre is a mean and needn't be a level. Weight in a distant band can pull a mark far out, and the centre too.", "Densities of states are of both spins, and are converged to about 5%, except beside narrow peaks and in dips. Those at the Fermi level are averaged over about 0.1 eV, so beside a steep edge they take in its tail.", "The empty d shells of Fr and K aren't projected on, though those of Ca, Sr and Ba are. So the other atoms' figures take in part of that weight, and can read up to about a fifth higher than they would beside one of those three.", "The rest of the states lies in shells that aren't named, such as most elements' outer s, or in no orbital, as between the atoms. Most metals' empty p shells aren't projected on, so their neighbours' counts and shares take in part of that weight.", "The values leave out spin–orbit coupling.", "The remaining notes are on the crystal's structure and ground state.", "Nearly all the compounds of Fr from which the hull is built are copies of like elements' compounds, so a missing competing phase is likelier than usual.", "Without a U, r²SCAN can turn an insulating oxide or halide with moments into a metal.", "r²SCAN can give a metal moments that are too large, or that the real one lacks, and can choose the wrong order."], "caution": "The crystal's structure or ground state is in some doubt; see the notes after the results.", "values": {"filled_shells": {"K 3p": {"electrons_per_atom": 6.0, "centre_eV": -9.85, "lower_mark_eV": -9.9, "upper_mark_eV": -9.8}, "Cd 4d": {"electrons_per_atom": 9.8, "centre_eV": -5.5, "lower_mark_eV": -6.1, "upper_mark_eV": -3.1}, "F 2p": {"electrons_per_atom": 5.7, "centre_eV": -1.49, "lower_mark_eV": -3.7, "upper_mark_eV": -0.7}}, "states_at_the_fermi_level_per_eV_per_atom": 0.28, "mean_states_per_eV_per_atom_in_ranges_from_the_fermi_level": {"−1.5 to 0 eV": 1.46, "−0.3 to 0 eV": 0.19, "0 to 0.3 eV": 0.22, "0 to 1.5 eV": 0.044}, "shares_at_the_fermi_level_percent": {"F 2p": 79, "Cd 4d": 19, "the rest": 2}, "states_at_the_fermi_level_per_eV_per_atom_of_its_element": {"Cd 4d": 0.41, "F 2p": 0.37}}, "structure": {"cell": {"a": 6.511, "c": 8.044}, "sites": [["Fr", "1a", 0, 0, 0], ["Fr", "2d", "1/3", "2/3", 0.3459], ["K", "1b", 0, 0, 0.5], ["Cd", "2d", "1/3", "2/3", 0.8494], ["F", "3e", 0.5, 0, 0], ["F", "6i", 0.179, 0.821, 0.6931]], "relaxed_in": "r²SCAN", "starting_structure": "a guess, made by putting other elements into another crystal's structure, with its cell estimated from like compounds, by learned potentials and a fit to DFT's volumes"}, "ground_state": {"method": "r²SCAN", "program": "our DFT code", "energy_above_hull_meV_per_atom": 2, "magnetic_order": "ferromagnetic", "kind_of_order_is_decided_in_this_method": false}, "notes_on_the_results": {"notes": ["Within 1.5 eV of the Fermi level the density of states, per eV and atom and averaged over about 0.1 eV, is highest (3.12) at −0.95 eV. It stays above half of that from −1.33 to −0.73 eV. Within 1.5 eV of the Fermi level it is lowest (0.000) at the upper end of that range.", "The remaining notes are on the crystal's structure and ground state.", "The magnetic order is undecided, since a rougher run with opposed spins, which are slight within the atomic spheres, ended near or below parallel spins and wasn't followed up.", "The ground state's Fermi level lies about 0.2 eV below a gap of about 4.9 eV, with 1 hole between them for every 15 atoms."]}, "run_times": {"this_property": ["Our DFT code, r²SCAN single point with density of states (15 atoms, 245 k-points, 1,152-point k-mesh for the density of states, spin-polarised): 76 s on 16 vCPUs (Intel Xeon)."]}}